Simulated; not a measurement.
{"material": "amorphous SiO₂/largely crystalline HfO₂ with an oxide layer of 50% Be and 50% Ra", "family": "dipole layers between amorphous silica and largely crystalline hafnia", "design": {"dopant": "Ra", "codopant": "Be", "share": 50}, "added_cations_1e14_per_cm2": {"Be": 3.63, "Ra": 3.63}, "method": "Learned potentials made this structure. NEP89 quenched the two films, and PET-MAD relaxed them, and then, with every mass set to 25 u, melted the middle of the stack at 5000 K, held it at 3200 K for 4.5 ps, cooled it to 1400 K in 9 ps and then to 100 K, and relaxed it. r²SCAN at 500 eV (PAW, Γ point, dipole correction) then relaxed it for up to 12 steps, towards 0.12 eV/Å. Atoms tagged 0 stayed where the potentials put them, and those tagged 2 moved as one body. The undoped stacks' and crystalline oxides' values were calculated beforehand in the DFT code, with the same PAW files. A threshold shift is the vacuum step of a blank, which is the same stack with a layer of HfO₂, less this stack's.", "check_against_measurements": "This method missed its check: for six elements, differences between mean shifts were 0.32 V off, where 0.25 was allowed and predicting no change gives 0.44. That supports a large change's direction, and not its size. The other quantities are unchecked. No measured shift was compared for Be. No measured shift was compared for Ra.", "limits": "There is no silicon channel, gate metal or fixed charge, and the layer was put at the interface by hand. The potentials have no explicit long-range electrostatics. PET-MAD's energies favour large dipoles more than r²SCAN's do, so it probably exaggerates differences between layers. The slab's free faces can set its gap. The melt's height is fixed by an assumed volume for each oxide, which the added thickness mostly repeats.", "note": "This is one small glass. Its step scatters from glass to glass by 0.6 to 1.2 V, depending on the layer, so only the mean of many is a prediction. A state's shares are as the DFT code divides it among the atoms, and another division would give other shares.", "zero_of_the_shifts": "The blank only adds HfO₂ to HfO₂, which should shift nothing, yet its vacuum step lies 0.26 ± 0.05 V from that of the stack with no layer, for an unknown cause. So the zero of these shifts is unsure by about that much, and those from the blank were mostly more negative than the measured ones.", "threshold_shift_of_all_cells_V": {"mean": -0.628, "standard_error": 0.077, "cells": 128, "mean_from_the_stack_with_no_layer": -0.363}, "r2SCAN": {"vacuum_step_hafnia_less_silica_eV": -1.208, "slab_gap_eV": 4.219, "highest_filled_state_shares": {"O": 0.91, "Si": 0.02, "Hf": 0.02, "Ra": 0.05, "Be": 0.0}, "lowest_empty_state_shares": {"O": 0.4, "Si": 0.0, "Hf": 0.6, "Ra": 0.0, "Be": 0.0}, "threshold_shift_V": -0.292, "largest_force_left_eV_per_angstrom": 0.074, "dopants": {"Be": {"effective_coordination_number": 2.71, "oxygen_bond_angstrom": 1.513, "share_of_its_oxygens_on_Si": 0.55, "share_of_its_oxygens_on_Hf": 0.45}, "Ra": {"effective_coordination_number": 6.96, "oxygen_bond_angstrom": 2.86, "share_of_its_oxygens_on_Si": 0.48, "share_of_its_oxygens_on_Hf": 0.6}}, "Si_O_Si_bridges": 43, "oxygens_on_one_Si": 10, "O_O_bonds": 0}, "structure_from_the_learned_potentials": {"cell_angstrom": [10.5, 10.5, 29.0], "elements": "O Si O O O O Si O O O Si O O O Si O O Si O Si O Si O O O Si O Si Si O Si Si O O O O Si O O O O O Si O O O O O Si Si Si Si O O O O O O O O Si O O Si Si Si O O Si O Si O O Hf O Hf Hf Hf Hf O Hf O Hf Hf O O Hf O Hf O Hf O Hf O O Hf O O O Hf O Hf O O O O O O O O O O Hf O O O O O O O O O O O Hf Hf Hf O Hf O O Hf O O O O Hf O Hf O Hf O O O O Ra Ra O O O O Ra O Be Ra Be O Be O Be", "tags": "0101000010011010010001010111010000100011110111101101010110111110100100111122112212211212121122221111122122211221212221111222122111121211122221211111111111111111", "positions_angstrom": [[2.121, 7.28, 5.278], [7.012, 9.697, 9.437], [10.264, 1.556, 8.013], [7.512, 3.521, 12.655], [2.691, 8.242, 7.768], [8.355, 8.876, 6.833], [4.831, 10.38, 6.162], [0.05, 10.174, 6.053], [6.852, 2.795, 10.115], [6.27, 8.581, 8.401], [0.687, 0.964, 6.79], [3.325, 9.346, 10.13], [1.212, 2.776, 10.153], [10.127, 7.461, 5.65], [2.974, 7.924, 10.779], [0.096, 8.623, 8.065], [5.405, 4.219, 6.428], [4.874, 5.624, 10.178], [1.073, 3.748, 7.618], [0.381, 2.865, 8.773], [3.674, 9.359, 5.584], [10.247, 5.904, 12.72], [3.021, 3.514, 5.755], [8.131, 8.851, 10.217], [0.8, 4.905, 5.294], [6.444, 3.595, 11.426], [8.936, 5.519, 13.684], [3.748, 3.947, 12.143], [0.868, 6.426, 5.862], [5.066, 2.983, 12.1], [1.425, 3.586, 6.043], [3.498, 0.993, 8.385], [4.831, 1.484, 5.688], [4.603, 10.494, 7.755], [7.62, 0.622, 8.827], [6.742, 6.724, 6.671], [9.913, 8.779, 6.603], [4.023, 2.496, 7.987], [3.638, 1.216, 9.97], [0.926, 6.254, 13.719], [8.637, 1.183, 11.074], [9.723, 7.021, 11.695], [6.857, 8.356, 6.915], [4.33, 7.073, 10.581], [4.099, 9.369, 14.503], [3.659, 4.64, 10.681], [6.159, 5.163, 11.076], [1.055, 6.288, 7.481], [4.888, 4.953, 14.745], [7.743, 4.476, 13.953], [1.317, 7.613, 8.371], [3.195, 9.646, 13.225], [0.813, 2.128, 5.64], [0.705, 10.181, 16.155], [2.126, 0.716, 7.532], [4.095, 0.169, 12.31], [2.364, 3.184, 12.461], [6.137, 9.443, 5.919], [9.286, 3.126, 9.337], [1.662, 7.366, 9.96], [4.313, 10.472, 10.728], [0.145, 1.963, 12.612], [4.198, 5.819, 15.918], [5.452, 5.758, 7.042], [8.196, 1.911, 9.738], [3.242, 7.932, 6.25], [4.287, 6.706, 6.435], [5.862, 10.162, 10.508], [4.372, 2.923, 6.444], [5.309, 5.519, 8.648], [0.889, 3.098, 11.725], [1.77, 10.299, 13.578], [4.499, 1.998, 19.661], [0.911, 5.609, 18.364], [2.569, 3.33, 21.7], [4.32, 4.744, 22.186], [4.354, 5.853, 18.135], [9.364, 3.231, 19.567], [4.319, 9.991, 22.2], [6.074, 5.856, 21.906], [6.116, 8.313, 19.49], [9.568, 3.326, 21.704], [0.819, 4.741, 22.186], [2.639, 8.29, 19.608], [4.303, 4.562, 19.98], [2.569, 0.604, 21.904], [9.497, 8.365, 19.698], [4.318, 8.617, 23.672], [0.825, 0.16, 18.091], [7.815, 3.369, 23.659], [4.224, 0.455, 18.362], [2.28, 1.579, 18.42], [9.57, 2.075, 23.288], [2.568, 8.578, 21.716], [4.316, 3.372, 23.657], [0.82, 9.99, 22.2], [8.99, 0.308, 13.621], [5.818, 7.133, 17.803], [8.046, 1.195, 16.409], [0.201, 0.632, 14.488], [7.53, 2.059, 19.231], [7.821, 4.742, 22.19], [0.819, 6.176, 23.717], [7.874, 9.764, 20.093], [4.32, 0.933, 23.716], [6.066, 3.332, 21.702], [6.067, 8.579, 21.716], [0.325, 6.25, 16.631], [7.752, 4.455, 20.08], [0.82, 0.932, 23.718], [0.822, 3.37, 23.657], [6.121, 9.923, 18.149], [2.57, 7.323, 23.296], [9.916, 1.483, 18.697], [7.825, 6.176, 23.72], [9.569, 0.599, 21.909], [6.071, 0.604, 21.906], [0.657, 7.127, 19.665], [4.367, 7.189, 19.813], [2.56, 4.374, 17.972], [0.88, 9.709, 19.966], [9.571, 5.854, 21.902], [9.567, 8.575, 21.715], [4.319, 6.177, 23.716], [6.066, 3.362, 19.601], [7.818, 9.989, 22.202], [6.07, 2.08, 23.287], [9.479, 9.446, 18.002], [2.731, 3.167, 19.579], [9.686, 4.432, 18.075], [2.71, 9.564, 17.983], [2.57, 2.08, 23.286], [4.282, 9.707, 20.056], [2.568, 5.856, 21.901], [0.851, 4.108, 20.015], [4.941, 3.399, 15.184], [7.984, 0.388, 18.207], [7.82, 0.93, 23.722], [9.571, 7.322, 23.296], [0.82, 8.617, 23.672], [6.071, 7.325, 23.297], [7.917, 7.268, 19.359], [7.815, 8.616, 23.673], [5.614, 4.096, 17.739], [3.95, 5.005, 13.385], [1.507, 4.189, 15.245], [2.106, 7.898, 15.548], [2.815, 8.263, 12.367], [0.138, 4.518, 11.896], [6.425, 5.401, 14.33], [8.05, 3.61, 15.263], [6.131, 0.713, 14.44], [2.602, 6.905, 18.042], [8.826, 2.389, 15.815], [8.096, 6.172, 16.793], [9.286, 1.173, 12.366], [4.977, 1.535, 16.899], [5.194, 3.01, 16.647], [10.343, 2.285, 15.502], [8.934, 7.949, 10.957]]}, "structure_after_r2SCAN": {"cell_angstrom": [10.5, 10.5, 29.0], "elements": "O Si O O O O Si O O O Si O O O Si O O Si O Si O Si O O O Si O Si Si O Si Si O O O O Si O O O O O Si O O O O O Si Si Si Si O O O O O O O O Si O O Si Si Si O O Si O Si O O Hf O Hf Hf Hf Hf O Hf O Hf Hf O O Hf O Hf O Hf O Hf O O Hf O O O Hf O Hf O O O O O O O O O O Hf O O O O O O O O O O O Hf Hf Hf O Hf O O Hf O O O O Hf O Hf O Hf O O O O Ra Ra O O O O Ra O Be Ra Be O Be O Be", "tags": "0101000010011010010001010111010000100011110111101101010110111110100100111122112212211212121122221111122122211221212221111222122111121211122221211111111111111111", "positions_angstrom": [[2.121, 7.28, 5.278], [7.042, 9.636, 9.472], [10.264, 1.556, 8.013], [7.502, 3.282, 12.62], [2.691, 8.242, 7.768], [8.355, 8.876, 6.833], [4.831, 10.38, 6.162], [0.05, 10.174, 6.053], [6.893, 2.64, 10.082], [6.27, 8.581, 8.401], [0.687, 0.964, 6.79], [3.407, 9.224, 10.127], [1.217, 2.666, 10.131], [10.127, 7.461, 5.65], [2.979, 7.834, 10.798], [0.096, 8.623, 8.065], [5.405, 4.219, 6.428], [4.874, 5.507, 10.19], [1.073, 3.748, 7.618], [0.381, 2.865, 8.773], [3.674, 9.359, 5.584], [10.172, 5.627, 12.773], [3.021, 3.514, 5.755], [8.086, 8.712, 10.277], [0.8, 4.905, 5.294], [6.451, 3.421, 11.393], [8.966, 5.122, 13.822], [3.765, 3.763, 12.11], [0.868, 6.426, 5.862], [5.066, 2.785, 12.014], [1.425, 3.586, 6.043], [3.498, 0.993, 8.385], [4.831, 1.484, 5.688], [4.603, 10.494, 7.755], [7.702, 0.513, 8.818], [6.742, 6.724, 6.671], [9.913, 8.779, 6.603], [4.023, 2.496, 7.987], [3.621, 1.126, 9.977], [0.902, 6.034, 13.671], [8.81, 1.086, 11.004], [9.504, 6.731, 11.803], [6.857, 8.356, 6.915], [4.313, 6.932, 10.647], [4.18, 9.101, 14.481], [3.668, 4.503, 10.666], [6.165, 4.996, 11.054], [1.055, 6.288, 7.481], [4.891, 4.591, 14.796], [7.74, 4.095, 14.002], [1.317, 7.613, 8.371], [3.238, 9.486, 13.271], [0.813, 2.128, 5.64], [0.637, 9.814, 16.199], [2.126, 0.716, 7.532], [4.101, 0.026, 12.329], [2.378, 3.016, 12.423], [6.137, 9.443, 5.919], [9.29, 3.121, 9.321], [1.659, 7.328, 9.947], [4.325, 10.392, 10.743], [0.228, 1.724, 12.616], [4.176, 5.443, 15.962], [5.452, 5.758, 7.042], [8.276, 1.824, 9.716], [3.242, 7.932, 6.25], [4.287, 6.706, 6.435], [5.891, 10.158, 10.511], [4.372, 2.923, 6.444], [5.309, 5.519, 8.648], [0.892, 2.897, 11.726], [1.868, 10.191, 13.718], [4.512, 1.535, 19.714], [0.916, 5.131, 18.372], [2.564, 2.816, 21.765], [4.315, 4.23, 22.251], [4.356, 5.42, 18.181], [9.36, 2.764, 19.622], [4.314, 9.477, 22.264], [6.069, 5.342, 21.971], [6.111, 7.855, 19.534], [9.563, 2.812, 21.769], [0.814, 4.227, 22.251], [2.628, 7.82, 19.652], [4.302, 4.095, 20.049], [2.564, 0.09, 21.968], [9.48, 7.883, 19.758], [4.313, 8.103, 23.736], [0.809, -0.318, 18.148], [7.81, 2.855, 23.724], [4.217, 0.009, 18.412], [2.264, 1.081, 18.566], [9.565, 1.561, 23.353], [2.564, 8.064, 21.781], [4.311, 2.858, 23.722], [0.815, 9.476, 22.264], [9.037, 0.028, 13.54], [5.822, 6.699, 17.862], [8.121, 0.754, 16.464], [0.187, 0.33, 14.554], [7.521, 1.614, 19.24], [7.816, 4.228, 22.254], [0.814, 5.662, 23.782], [7.877, 9.298, 20.162], [4.315, 0.419, 23.781], [6.062, 2.818, 21.767], [6.062, 8.065, 21.781], [0.358, 5.777, 16.664], [7.742, 3.966, 20.161], [0.815, 0.418, 23.783], [0.817, 2.856, 23.722], [6.12, 9.499, 18.225], [2.565, 6.809, 23.36], [9.914, 1.0, 18.786], [7.82, 5.662, 23.785], [9.564, 0.085, 21.973], [6.066, 0.09, 21.971], [0.622, 6.642, 19.685], [4.37, 6.726, 19.878], [2.565, 3.887, 18.005], [0.874, 9.216, 20.041], [9.566, 5.34, 21.967], [9.563, 8.061, 21.78], [4.314, 5.663, 23.78], [6.06, 2.901, 19.643], [7.813, 9.475, 22.266], [6.065, 1.566, 23.352], [9.477, 8.969, 18.067], [2.727, 2.708, 19.627], [9.673, 3.964, 18.151], [2.691, 9.1, 18.03], [2.565, 1.566, 23.35], [4.262, 9.238, 20.115], [2.563, 5.342, 21.966], [0.854, 3.632, 20.086], [4.861, 3.03, 15.22], [7.998, -0.064, 18.247], [7.815, 0.416, 23.786], [9.566, 6.808, 23.36], [0.815, 8.103, 23.736], [6.066, 6.811, 23.362], [7.898, 6.801, 19.444], [7.81, 8.102, 23.738], [5.603, 3.666, 17.782], [4.0, 4.74, 13.407], [1.59, 3.865, 15.128], [2.168, 7.549, 15.564], [2.757, 8.169, 12.366], [0.076, 4.278, 11.898], [6.437, 5.024, 14.424], [7.957, 3.103, 15.235], [6.178, 0.473, 14.448], [2.606, 6.442, 18.114], [8.834, 1.992, 15.855], [8.102, 5.699, 16.854], [9.405, 0.918, 12.326], [4.915, 1.136, 16.954], [5.129, 2.611, 16.686], [10.347, 1.984, 15.538], [8.808, 7.74, 11.054]]}, "run_times": ["melt and quench of 2 cells with the learned potential PET-MAD, 64 runs (160 atoms): 2,158 to 6,108 s each on 4 vCPUs (AMD EPYC, Intel Xeon).", "r²SCAN relaxation, 128 runs (160 atoms): 242 to 1,417 s each on 16 vCPUs (AMD EPYC, Intel Xeon).", "HSE06 single point, 4 runs (160 atoms): 644 to 973 s each on 16 vCPUs (AMD EPYC, Intel Xeon)."]}